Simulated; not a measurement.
{"formula": "Sc3BS6", "space_group": "Cmc2_1", "property": "refractive index and optical absorption", "method": {"name": "r²SCAN by independent particles, moved to HSE06's gap, without excitons, local fields, phonons or spin–orbit coupling", "program": "dft", "known_error": "In our tests on 54 crystals with direct gaps over 1.2 eV, it missed the refractive index measured below the gap by 3% on average, while Abbe numbers were about a quarter too high, and absorption near the edge was often only half the measured."}, "notes": ["Local fields, which are strong in a molecule or a molecular ion, would lower the index most along its bonds, and can halve the birefringence.", "The onsets share the error of HSE06's gap. In our tests on 150 semiconductors to which it gave 1 to 4 eV, HSE06 missed the measured gap by 0.3 eV on average, and was up to about 1 eV too narrow in ionic ones.", "Coordinates of k are in the reciprocal axes of the conventional cell.", "The remaining notes are on the crystal's structure and ground state.", "The gap in r²SCAN is typically 20 to 30% too narrow, by our tests."], "values": {"refractive_index_at_long_wavelengths": 2.67, "electronic_permittivity": 7.15, "refractive_index_at_589_nm": 2.9, "refractive_index_at_589_nm_by_polarisation": {"along a": 2.96, "along b": 2.86, "along c": 2.88}, "birefringence_at_long_wavelengths": 0.075, "birefringence_at_589_nm": 0.107, "abbe_number": null, "onset_of_direct_absorption_at_1_per_μm_eV": 2.64, "onset_above_band_gap_eV": 0.2, "onset_of_direct_absorption_at_10_per_μm_eV": 3.09, "direct_absorption_at_589_nm_per_μm": 0, "efficiency_of_an_ideal_solar_cell_0.5_μm_thick_by_direct_absorption_percent": 9.8}, "structure": {"cell": {"a": 10.067, "b": 12.442, "c": 5.943}, "sites": [["Sc", "4a", 0, 0.0966, 0], ["Sc", "8b", 0.1825, 0.4002, 0.1074], ["B", "4a", 0, 0.301, 0.6528], ["S", "4a", 0, 0.2912, 0.3291], ["S", "4a", 0, 0.4466, 0.7772], ["S", "8b", 0.1532, 0.237, 0.8007], ["S", "8b", 0.1637, 0.0353, 0.3029]], "relaxed_in": "r²SCAN", "starting_structure": "a calculated one from the Alexandria database"}, "ground_state": {"method": "r²SCAN", "program": "dft", "energy_above_hull_meV_per_atom": 94, "magnetic_order": "none"}, "notes_on_the_results": {"notes": ["Every transition is moved up by 0.69 eV, which makes the least direct gap 2.46 eV, as in HSE06. The band gap in HSE06 is 2.44 eV, and without phonons nothing is absorbed between the two.", "The transition across r²SCAN's least direct gap, at the zone-boundary point k = (0, 1, 0), is forbidden or nearly so: its Kane energy 2|p|²/m is under 0.01 eV. The first transition at that point whose mean Kane energy is 1 eV or more lies 1.44 eV higher.", "Some polarisation reaches 1 per μm at 2.56 eV, and at 2.77 eV all of them do, a spread of 0.21 eV. By axis, it is first reached at 2.56 eV along a, 2.77 eV along b and 2.73 eV along c.", "Up to 9 eV, the mean ε₂, smoothed by 0.1 eV, has a peak of 11 at 5.3 eV.", "The mean index rises by 0.2625 from 656 to 486 nm, for an Abbe number of 7.2, which doesn't count, since the crystal absorbs at or near those wavelengths.", "Sunlight (AM1.5G) offers 6.9 mA/cm² above the band gap of 2.44 eV, of which a film 500 nm thick on a mirror, with no reflection at its front, absorbs 5.0. With only the radiative loss of a perfect absorber with that gap, a film's efficiency would be 9.8%."]}, "run_times": {"this_property": ["HSE06 single point with band energies (20 atoms, 36 k-points, bands at 7 k-points): 33 s on 16 vCPUs (AMD EPYC).", "r²SCAN single point with independent-particle optics (20 atoms, 54 k-points, 175 bands, k·p interpolation between the k-points): 88 s on 4 vCPUs (AMD EPYC).", "r²SCAN single point with independent-particle optics (20 atoms, 54 k-points, 1 k-point for the optics, 62 empty bands): 36 s on 4 vCPUs (AMD EPYC).", "Together these used 17 vCPU-minutes."]}}